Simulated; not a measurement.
{"film": "amorphous In–Ga–Zn oxide (In:Ga:Zn = 1:3:6)", "defect": "a proton", "series": "Protons in whole cells of amorphous In–Ga–Zn oxides, from film to film", "method": "Plane-wave PAW DFT in our DFT code, at the one k-point (¼, ¼, ¼) and at the film's own fixed lattice. r²SCAN found the structures, with the middle of a smooth cutoff at 330 eV in the searches and then at 540 eV. HSE06, DD-PBE0 and HISS are single points at those structures, at 510 eV. DD-PBE0 has 1/ε∞ = 0.288 of exact exchange, by the film's calculated ε∞, and HISS is a double range-separated hybrid. An even number of electrons was relaxed without spin, and then tested for a lower magnetic state in r²SCAN, but not in the hybrids. \"HSE06, relaxed\" has each structure converged again in HSE06. The search alone was at the k-point (½, ½, ½). A site is named by the metals about its O in the perfect film. The proton was relaxed from three starts on every O, and from more on the lower ones, with no anneal of the film. The hydride was relaxed in holes throughout the cell, and again about the lowest. A minimum or a hop wasn't kept if its atoms that move over 0.5 Å are 20 or more, and form a chain across the cell, and so join their own images. A glass can relax for good when it's disturbed. So at low or limiting minima the defect was undone and the film relaxed, and any gain of over 0.05 eV was added back there, and at each minimum that is nearer to that film than to the first. That test can miss a gain, so a low site may still owe some of its depth to one. It can also find a gain that a form hadn't taken, which puts that form too high. At −1, H was also searched throughout the cell as a hydroxyl beside two electrons that metals trap, mostly by drawing two metals together as the O between them made way. That search was at (¼, ¼, ¼), and passed over any form whose undoing left the glass itself lower. Each such form has its own correction for images. It had no hops, so how fast it arises is unknown. The table's energies are r²SCAN single points at 540 eV on the search's structures. An O's lowest minimum may also be one that the search for hops came upon, and the low sites were searched hardest. The cell's lowest were relaxed again at 540 eV. A linear fit of ours, of the hybrids' energies to interatomic distances, then picked any further minima of charge +1 that a hybrid might put under the lowest, and up to three of those were converged too. One was passed over if it lay in another relaxed film, or if its own or a neighbour's undoing showed a gain in r²SCAN, or by that fit one of over half its depth in a hybrid. No value is the fit's. A formation energy has the Fermi level at the same method's conduction edge, with the atoms at rest, counts O from ½O₂ and H from ½H₂, and has Kumagai and Oba's correction for a charge's images, as the mean over the cell's converged structures at that charge. The level is the Fermi level at which the lowest forms that were found at the two charges tie, wherever they lie in the cell. It's counted from that edge, so one in the gap is negative. Lengths, charges and harmonic wavenumbers are r²SCAN's. In, Ga and Zn count as bonded to O within 2.65, 2.35 and 2.5 Å, and to H within 2.45, 2.2 and 2.25. A bond to O is broken or made if it passes that by 0.15 Å on both sides.", "film's_making": "The film is modelled by 8 cubic, periodic and stoichiometric cells of 154 atoms, with no surface and no hydrogen of their own. A learned potential cooled each from a melt, at 10 K/ps from 1,900 to 700 K, at no pressure. r²SCAN relaxed the cells to zero pressure, though a cube keeps a shear stress of about 1 GPa, and aged them: it put a vacancy (neutral, and +2) or a proton at each O, or a hydride beside each metal atom, relaxed, undid that and relaxed again, and kept any form that was over 0.04 eV lower with no O–O or metal–metal bond. A wider search can still find lower ones. A sputtered or ALD film isn't made so, and its structure may differ.", "known_errors": "In six cells of different compositions, r²SCAN's search for the proton went on with more starts at every O and about 70% more hops, which lowered the lowest site in one, by 0.06 eV. An anneal by a learned potential, of 32 ps at up to 900 K, then led to a deeper site in two, by 0.12 and 0.18 eV (9 and 15% of the long-range barrier), or in all six, by up to 0.5, if changes that span the cell count. None of those cells was of lowered density. Some of a site's depth in a hybrid may be a gain of the film's that r²SCAN lacks. The remaining tests were of defects at single sites in such films. Forms in five compositions were relaxed again in cells eight times as large, in r²SCAN at the lower cutoff and with no new search. Some bare vacancies then gave their electrons to the band, and fell by 0.4 to 1.5 eV (30% of r²SCAN's gap or more), so the small cell can hold forms that a film wouldn't. They were all three neutral ones whose filled level lay within 0.3 eV of the conduction edge, three of 13 from there to 0.7, and seven of nine at +1 within 0.6, but none of 13 deeper forms. With electrons kept at the defect, 39 levels moved by 0.05 eV (root mean square; 4% of that gap), and 81 formation energies by 0.06, but 20 others, in which more than five atoms move over 0.5 Å, by 0.18 (15%). At the same structures, 16 r²SCAN levels differed in VASP by 0.04 eV, and 40 formation energies by 0.07 (root mean squares; 3 and 5% of the gap). From each method's conduction edge, 29 levels lay on average 0.57 eV higher in r²SCAN than in the RPA with G₀W₀'s edge, and 0.40 higher in HSE06 (19 and 14% of G₀W₀'s gap). DD-PBE0's and HISS's differed from the RPA's by 2 and 5% of it (root mean squares), though their gaps are 17% wider. Those tests were made before the hydroxyl was searched at −1. With about twice the starts its energy stayed within 0.05 eV at 17 of 24 sites, fell at six, by up to 0.3 eV (about 25% of r²SCAN's gap), and rose at one, by 0.4. A site then also starts from the whole cell's other minima, which lowered about one in eight, by a median of 0.3 eV and up to 1.2. Others may be missed by as much. In cells eight times as large, 20 forms with two electrons trapped beside one H were relaxed again too. Five of the nine whose filled level lay over r²SCAN's conduction edge or within 0.3 eV of it gave them to the band, but none of 11 deeper ones. With their electrons kept, their levels moved by 0.05 eV (root mean square; 3% of r²SCAN's gap). With the hydroxyl, 13 r²SCAN levels differed in VASP by 0.02 eV (2% of the gap), and 11 lay on average 0.57 eV over the RPA's, HSE06's 0.36 over, DD-PBE0's 0.04 under and HISS's 0.06 over (19, 12, 1 and 2% of G₀W₀'s gap). The correction for images puts its whole charge at the H, which by a model of two point charges lowers its level by about 0.02 eV.", "lab_check": "We found no measured thermodynamic level or formation energy of this defect in an amorphous film, so those and their trends with composition are unchecked. r²SCAN and HSE06 make H a shallow donor in crystalline ZnO, In₂O₃ and β-Ga₂O₃, as H or muonium is observed to be, while DD-PBE0 and HISS put its (+1/−1) level 0.3 eV under β-Ga₂O₃'s conduction edge. In dense amorphous InGaZnO₄ each method makes the lowest H⁺ stabler than the lowest H⁻ up to the conduction edge, in all eight cells, and in HSE06 no neutral atom was stable at any of 58 sites, as measured carriers and muons imply. A hydroxyl beside two trapped electrons, which was searched after that check, is stabler than the cell's lowest H⁺ at the edge in one of them in DD-PBE0 and HISS, and in none in r²SCAN or HSE06. With no bar set, H⁻'s filled level there (at the 50 or so sites where it stood out from the valence band) was on average 27% shallower in HSE06 than a measured state that grows with H but may be OH's, and 3 to 6% deeper in HISS and DD-PBE0. Five of hydrogen's harmonic wavenumbers in crystalline ZnO and In₂O₃ were 5.3% from measured ones in r²SCAN (root mean square, with the stretches' anharmonicity taken out), which just misses our bar of 5%. HSE06's gap of amorphous InGaZnO₄ is 21% under measured ones, and DD-PBE0's and HISS's are 8 to 9% over.", "cell": {"name": "cell 3", "atoms": "In7 Ga21 Zn42 O84", "side_Å": 12.53, "film's_density_g/cm³": 5.44, "defects_per_cm³": "5e+20"}, "table_in_r²SCAN": {"columns": "the O and its metals; and at its lowest minimum, H's distances to that O and to the next in Å, the furthest move of an atom of the film in Å, and the energy. Energies are in eV, over the table's lowest.", "rows": ["70 In2Zn 0.974 2.41 0.3 0.56", "71 InGaZn2 0.970 2.44 0.5 0.70", "72 Ga2Zn 0.973 2.52 0.7 1.12", "73 GaZn3 0.989 1.84 0.9 1.02", "74 Ga2Zn 0.968 2.48 0.5 0.88", "75 InGaZn 0.969 2.77 1.1 0.66", "76 Ga2Zn 1.012 1.64 0.8 0.51", "77 GaZn2 0.981 1.96 1.8 0.53", "78 Zn4 0.980 1.90 0.7 0.55", "79 Ga2Zn 1.005 1.65 0.6 0.00", "80 GaZn2 0.982 1.98 0.6 0.54", "81 In2Zn2 0.978 2.10 0.6 0.80", "82 GaZn3 0.972 2.54 0.8 1.59", "83 GaZn3 0.987 1.75 0.8 0.60", "84 Ga2Zn 0.978 1.80 1.0 0.50", "85 GaZn3 0.991 2.00 0.7 0.72", "86 Zn4 1.008 1.60 1.0 0.41", "87 InZn3 0.982 1.92 1.4 0.33", "88 Ga2Zn 0.985 1.91 0.5 1.01", "89 GaZn2 0.981 1.84 1.7 0.22", "90 InZn3 0.982 2.17 2.2 0.84", "91 InGaZn2 0.998 1.79 0.8 0.63", "92 InGaZn2 0.985 1.73 0.5 1.38", "93 Ga2Zn2 0.980 1.74 0.8 0.97", "94 InZn2 0.969 2.26 0.7 0.02", "95 InGa2Zn 0.985 1.87 0.6 0.83", "96 InGaZn 1.029 1.57 0.4 0.80", "97 Ga2Zn 1.008 1.71 0.3 1.25", "98 Ga2Zn 0.969 2.44 0.5 1.36", "99 Zn3 0.996 1.69 0.8 0.64", "100 GaZn3 0.988 1.92 1.6 0.60", "101 InGaZn 0.983 1.99 0.2 0.80", "102 InZn3 0.975 2.43 0.5 0.55", "103 InGaZn2 1.013 1.65 1.3 1.03", "104 GaZn3 0.982 1.82 0.6 0.56", "105 GaZn3 0.980 1.93 1.8 0.51", "106 Ga2Zn 1.006 1.67 1.1 0.78", "107 InZn3 0.972 1.93 0.6 0.60", "108 Zn4 0.984 1.84 1.4 0.46", "109 GaZn2 0.980 1.98 1.2 0.23", "110 In2Ga 0.992 1.95 0.5 1.16", "111 GaZn3 0.969 2.54 1.0 0.48", "112 GaZn3 0.978 2.09 1.1 0.77", "113 GaZn2 0.999 1.77 0.3 0.53", "114 Ga2Zn2 1.000 1.62 0.4 1.51", "115 InGaZn 0.976 2.35 0.3 1.14", "116 InGaZn2 0.969 2.11 0.5 0.69", "117 InZn2 0.973 2.20 0.3 0.80", "118 InGaZn2 0.972 2.53 0.6 0.99", "119 GaZn2 1.017 1.68 0.7 0.68", "120 GaZn3 1.012 1.58 0.9 0.73", "121 Zn3 1.090 1.40 0.5 0.20", "122 Ga3 0.977 2.32 0.7 1.39", "123 GaZn2 0.986 2.20 0.5 1.00", "124 GaZn3 1.012 1.61 0.7 0.67", "125 Ga3 0.992 1.64 1.1 1.05", "126 Ga2Zn 0.974 2.48 0.3 1.36", "127 InZn2 0.973 2.25 0.2 0.75", "128 InGaZn 0.982 1.93 0.2 0.67", "129 GaZn3 0.980 2.22 1.8 1.19", "130 Ga2Zn 1.033 1.57 0.3 0.94", "131 GaZn2 1.000 1.60 0.9 0.70", "132 Ga2Zn 0.976 2.28 0.5 1.01", "134 In2GaZn 1.019 1.49 0.7 1.06", "135 InZn3 0.977 1.85 0.8 0.75", "136 Ga2Zn 1.000 1.79 0.8 0.78", "137 In2Zn2 1.046 1.47 1.4 0.69", "138 InZn3 0.977 2.02 0.6 0.23", "139 GaZn3 0.976 2.05 0.9 0.63", "140 GaZn2 0.978 2.13 1.6 0.80", "141 GaZn2 0.997 1.75 1.9 0.18", "142 InZn3 0.974 1.92 0.8 0.24", "143 InGaZn2 0.985 1.94 0.8 1.01", "144 GaZn2 0.978 2.40 0.7 0.60", "145 Ga2Zn2 0.978 2.26 0.5 2.17", "146 GaZn3 0.972 2.52 0.8 0.72", "147 GaZn2 0.981 2.06 1.1 0.61", "148 Ga3 1.037 1.55 0.5 1.06", "149 InZn3 0.988 1.82 1.1 0.04", "150 InZn3 1.000 1.70 0.6 0.89", "151 InGaZn2 1.012 1.59 0.6 0.96", "152 GaZn2 0.966 2.65 0.9 0.51", "153 Zn3 0.969 2.71 0.8 0.47"], "mean_eV": 0.76, "standard_deviation_eV": 0.37, "mean_by_metals_eV": {"Zn3": "0.44 at 3 sites", "Zn4": "0.47 at 3 sites", "InZn3": "0.50 at 9 sites", "InZn2": "0.52 at 3 sites", "GaZn2": "0.55 at 13 sites", "GaZn3": "0.77 at 14 sites", "InGaZn": "0.82 at 5 sites", "Ga2Zn": "0.88 at 13 sites", "InGaZn2": "0.92 at 8 sites", "Ga3": "1.17 at 3 sites", "Ga2Zn2": "1.55 at 3 sites"}}, "O_on_which_no_minimum_was_kept": {"InGa2Zn": 1}, "cell's_gap_eV": {"r²SCAN": 1.51, "HSE06": 2.72, "DD-PBE0": 3.8, "HISS": 3.64, "HSE06, relaxed": 2.77}, "lowest_at_charge_+1": [{"site": "O 79 (Ga2Zn)", "its_metals_in_the_perfect_film_(and_how_many_O_each_has)": "Ga at 1.82 Å (4 O), Zn at 1.90 Å (4 O), Ga at 2.06 Å (5 O)", "hydrogen_is": "a hydroxyl", "hydrogen": [{"nearest_O_Å": 1.005, "next_O_Å": 1.65, "between_those_O_Å": 2.65, "nearest_O's_metals": "Ga at 1.86 Å (4 O), Zn at 1.92 Å (4 O)", "Bader_charge_e": 0.63}], "H's_wavenumbers_cm⁻¹": [2924, 1236, 925], "film's_change": {"furthest_move": "O by 0.56 Å", "move_over_0.5_Å": "1 O", "bonds_broken": "1 Ga–O"}, "atoms_within_3.5_Å_xyz": "H 0.00 0.00 0.00; O 0.83 0.05 -0.57; O -1.25 0.14 1.08; Zn 1.89 1.43 0.22; Ga 1.43 -1.51 -1.38; Zn -0.68 -1.27 2.21; Zn -0.91 1.76 1.94; Zn -1.40 -0.97 -2.28; O 1.42 -2.59 0.16; O 0.83 2.43 1.50; O -1.30 0.97 -2.50; Zn -2.97 -0.35 0.33; O 1.13 -1.15 2.64; O 0.13 -2.10 -2.51; O -2.53 -1.92 -0.88; O 1.26 2.69 -1.44; Ga 0.29 1.79 -2.83", "formation_energy_eV": {"r²SCAN": -0.92, "HSE06": -0.7, "DD-PBE0": -0.27, "HISS": -0.41, "HSE06, relaxed": -0.68}}, {"site": "O 94 (InZn2)", "its_metals_in_the_perfect_film_(and_how_many_O_each_has)": "Zn at 1.97 Å (4 O), Zn at 2.08 Å (4 O), In at 2.11 Å (5 O)", "hydrogen_is": "a hydroxyl", "hydrogen": [{"nearest_O_Å": 0.97, "next_O_Å": 2.26, "between_those_O_Å": 3.22, "nearest_O's_metals": "Zn at 1.97 Å (4 O), In at 2.13 Å (5 O)", "Bader_charge_e": 0.58}], "H's_wavenumbers_cm⁻¹": [3653, 985, 495], "film's_change": {"furthest_move": "Zn by 0.69 Å", "move_over_0.5_Å": "1 Zn and 1 O", "bonds_broken": "1 Zn–O", "bonds_made": "1 Zn–O"}, "atoms_within_3.5_Å_xyz": "H 0.00 0.00 0.00; O -0.85 0.47 0.04; O 1.86 -1.21 -0.42; Zn -2.09 -0.52 1.22; Zn 1.88 0.34 -1.64; In -0.88 2.30 -1.06; O 0.27 1.24 -2.60; O 0.54 -2.03 2.01; Ga 2.18 -1.45 1.35; Zn -1.34 -2.35 -1.28; O 2.31 1.89 -0.57; Zn 0.32 -0.22 3.05; O 2.11 0.18 2.25; O -2.55 -2.07 0.15; O -1.62 -0.30 3.04", "formation_energy_eV": {"r²SCAN": -0.9, "HSE06": -0.67, "DD-PBE0": -0.24, "HISS": -0.37, "HSE06, relaxed": -0.67}, "notes": ["Converging it again in HSE06 moved an atom by 0.8 Å, to the same structure as another site, so the two count once in relaxed HSE06."]}, {"site": "O 94 (InZn2)", "its_metals_in_the_perfect_film_(and_how_many_O_each_has)": "Zn at 1.97 Å (4 O), Zn at 2.08 Å (4 O), In at 2.11 Å (5 O)", "hydrogen_is": "a hydroxyl", "hydrogen": [{"nearest_O_Å": 0.968, "next_O_Å": 2.63, "between_those_O_Å": 3.57, "nearest_O's_metals": "Zn at 1.99 Å (4 O), In at 2.15 Å (5 O)", "Bader_charge_e": 0.57}], "H's_wavenumbers_cm⁻¹": [3702, 954, 485], "film's_change": {"furthest_move": "Zn by 0.66 Å", "move_over_0.5_Å": "1 Zn and 1 O", "bonds_broken": "1 Zn–O", "bonds_made": "1 Zn–O"}, "atoms_within_3.5_Å_xyz": "H 0.00 0.00 0.00; O -0.86 -0.01 -0.44; Zn -2.13 -1.02 0.70; In -0.96 1.82 -1.56; O 1.96 -0.32 1.73; Zn 1.71 -0.21 -2.07; Zn 0.24 -0.77 2.59; O 1.96 -1.76 -0.90; O 2.19 1.37 -1.03; O -0.42 2.97 0.11; O 0.48 -2.56 1.52; Ga 2.14 -1.98 0.89; O -1.70 -0.82 2.54; Zn 2.78 1.26 0.84; O 0.20 0.75 -3.09", "formation_energy_eV": {"r²SCAN": -0.89, "HSE06": -0.69, "DD-PBE0": -0.28, "HISS": -0.45, "HSE06, relaxed": -0.67}}, {"site": "O 94 (InZn2)", "its_metals_in_the_perfect_film_(and_how_many_O_each_has)": "Zn at 1.97 Å (4 O), Zn at 2.08 Å (4 O), In at 2.11 Å (5 O)", "hydrogen_is": "a hydroxyl", "hydrogen": [{"nearest_O_Å": 0.979, "next_O_Å": 1.83, "between_those_O_Å": 2.79, "nearest_O's_metals": "Zn at 1.97 Å (4 O), In at 2.11 Å (5 O)", "Bader_charge_e": 0.59}], "H's_wavenumbers_cm⁻¹": [3441, 1184, 717], "film's_change": {"furthest_move": "Zn by 0.79 Å", "move_over_0.5_Å": "1 Zn and 1 O", "bonds_broken": "1 Zn–O", "bonds_made": "1 Zn–O"}, "atoms_within_3.5_Å_xyz": "H 0.00 0.00 0.00; O 0.45 0.45 0.74; O -0.33 -0.93 -1.55; Zn -0.37 -0.51 2.25; Zn 0.37 -2.44 -0.23; In 0.77 2.39 -0.05; O -0.84 -2.07 1.18; Ga 0.70 0.23 -2.50; O 1.95 1.29 -1.59; O -1.28 2.79 0.21; Zn -2.80 -1.35 0.94; O -2.42 0.11 2.17; Ga -1.85 -1.91 -1.90; Zn -2.02 1.94 1.74; O -3.11 -1.08 -0.93; Zn 3.42 0.32 -0.52; O -0.49 1.56 -3.09", "formation_energy_eV": {"r²SCAN": -0.86, "HSE06": -0.68, "DD-PBE0": -0.27, "HISS": -0.46, "HSE06, relaxed": -0.65}}], "lowest_H⁻_at_charge_−1,_from_137_starts": [{"hydrogen_is": "H on metal", "hydrogen": [{"nearest_O_Å": 2.281, "its_metals": "Zn at 1.68 Å (4 O), Zn at 1.68 Å (3 O)", "Bader_charge_e": -0.41}], "H's_wavenumbers_cm⁻¹": [1434, 1320, 413], "film's_change": {"furthest_move": "Zn by 1.23 Å", "move_over_0.5_Å": "1 Zn", "bonds_broken": "2 Zn–O"}, "atoms_within_3.5_Å_xyz": "H 0.00 0.00 0.00; Zn -1.07 1.27 0.22; Zn 1.37 0.85 -0.48; O -0.27 -2.20 0.54; O 0.60 2.57 0.07; O -2.67 -0.32 0.77; Ga -1.65 -1.62 1.63; O 1.68 0.56 -2.31; Ga -0.65 -2.59 -1.23; O 2.82 1.19 0.76; O -1.73 2.35 -1.26; O -1.68 2.06 1.90; O -0.31 -1.63 -2.85; Zn 1.48 2.53 1.77; Ga 1.54 -1.19 -2.85; Zn 1.18 -2.74 1.82", "formation_energy_eV": {"r²SCAN": 0.61, "HSE06": 0.41, "DD-PBE0": -0.06, "HISS": -0.04, "HSE06, relaxed": 0.38}}, {"hydrogen_is": "H on metal", "hydrogen": [{"nearest_O_Å": 2.414, "its_metals": "Zn at 1.67 Å (3 O), Ga at 1.76 Å (4 O)", "Bader_charge_e": -0.47}], "H's_wavenumbers_cm⁻¹": [1673, 778, 629], "film's_change": {"furthest_move": "Zn by 0.77 Å", "move_over_0.5_Å": "1 Zn", "bonds_broken": "2 Zn–O", "bonds_made": "1 Zn–O"}, "atoms_within_3.5_Å_xyz": "H 0.00 0.00 0.00; Zn -0.07 -0.32 -1.64; Ga -0.61 0.51 1.57; O 0.25 2.09 1.18; O -2.24 -0.48 1.17; Zn -1.62 -2.09 0.06; O 1.90 -0.57 -1.90; O 0.42 -0.60 2.69; O 0.18 -2.74 0.46; O -1.52 -1.55 -1.75; Ga 1.12 -2.05 1.83; Ga 1.78 2.52 0.27; Zn 3.06 -0.50 -0.36; O -0.37 0.94 -3.16; O 1.52 2.67 -1.51; O 3.18 1.30 0.41", "formation_energy_eV": {"r²SCAN": 0.7, "HSE06": 0.55, "DD-PBE0": 0.11, "HISS": 0.23, "HSE06, relaxed": 0.53}}], "level_(+1/−1)_with_H⁻_alone_at_−1,_from_the_conduction_edge_eV": {"r²SCAN": 0.76, "HSE06": 0.55, "DD-PBE0": 0.11, "HISS": 0.21, "HSE06, relaxed": 0.53}, "methods_agree_on_its_sign": true, "lowest_hydroxyls_beside_two_trapped_electrons_at_charge_−1,_from_394_starts": [{"hydrogen_is": "a hydroxyl", "hydrogen": [{"nearest_O_Å": 0.967, "next_O_Å": 2.92, "between_those_O_Å": 3.03, "nearest_O's_metals": "Zn at 2.06 Å (4 O), Zn at 2.12 Å (3 O), Zn at 2.14 Å (4 O)", "Bader_charge_e": 0.57}], "trapped_electrons": {"of_the_highest_filled_level": "Ga with 3 O has 17% (and gains 0.79 e), Zn with 3 O has 10% (and gains 0.23 e), Zn with 4 O has 9% (and gains 0.17 e)", "closest_of_those_metals": "Ga–Zn at 2.60 Å, against 3.03 in the perfect film"}, "H's_wavenumbers_cm⁻¹": [3725, 793, 598], "film's_change": {"furthest_move": "O by 2.19 Å", "move_over_0.5_Å": "1 O", "bonds_broken": "1 Ga–O", "bonds_made": "1 Zn–O"}, "atoms_within_3.5_Å_xyz": "H 0.00 0.00 0.00; O 0.61 -0.05 -0.75; Zn -0.02 1.21 -2.24; Zn 2.07 -1.54 -0.23; Zn 0.34 -1.53 -2.24; O -1.01 2.46 -1.19; O 0.68 -2.82 0.36; O -1.30 1.33 2.26; O 2.64 -0.31 1.24; O -0.07 -1.27 2.76; O 1.38 2.62 1.40; Zn 2.84 1.53 0.80; Zn 0.06 3.36 0.05; Ga 1.73 -0.89 2.75; O -0.50 -0.25 -3.36; Ga -0.36 -2.86 1.86", "formation_energy_eV": {"r²SCAN": 0.7, "HSE06": 0.47, "DD-PBE0": 0.06, "HISS": 0.34, "HSE06, relaxed": 0.44}}, {"hydrogen_is": "a hydroxyl", "hydrogen": [{"nearest_O_Å": 0.985, "next_O_Å": 1.93, "between_those_O_Å": 2.91, "nearest_O's_metals": "Zn at 1.99 Å (4 O), Zn at 2.04 Å (4 O), Zn at 2.11 Å (4 O)", "Bader_charge_e": 0.62}], "trapped_electrons": {"of_the_highest_filled_level": "In with 3 O has 28% (and gains 0.91 e), Zn with 4 O has 9% (and gains 0.18 e)", "closest_of_those_metals": "In–Zn at 2.66 Å, against 4.37 in the perfect film"}, "H's_wavenumbers_cm⁻¹": [3335, 987, 832], "film's_change": {"furthest_move": "In by 1.60 Å", "move_over_0.5_Å": "1 In, 3 O and 2 Zn", "bonds_broken": "2 In–O and 4 Zn–O", "bonds_made": "3 Zn–O"}, "atoms_within_3.5_Å_xyz": "H 0.00 0.00 0.00; O -0.61 -0.08 -0.77; O 1.33 0.05 1.40; Zn 0.39 -1.08 -2.18; Zn -2.58 -0.52 -0.46; Zn -1.32 1.24 -2.27; O 2.24 -0.87 -1.77; In 1.00 2.21 1.84; Zn 0.62 -0.61 3.06; Zn -2.08 1.36 2.28; O -3.20 0.46 1.06; O -1.08 2.88 1.64", "formation_energy_eV": {"r²SCAN": 0.68, "HSE06": 0.44, "DD-PBE0": 0.04, "HISS": 0.31, "HSE06, relaxed": 0.42}, "notes": ["Here, in r²SCAN, the highest filled level lies over the conduction edge or within 0.3 eV of it, so in a larger cell the band may take its electrons.", "The film doesn't go back once this form is undone, but in r²SCAN stays 0.32 eV over where it began, which could hide a gain of its own."]}, {"hydrogen_is": "a hydroxyl", "hydrogen": [{"nearest_O_Å": 0.976, "next_O_Å": 2.08, "between_those_O_Å": 3.04, "nearest_O's_metals": "Zn at 2.07 Å (5 O), In at 2.19 Å (5 O), In at 2.20 Å (5 O)", "Bader_charge_e": 0.59}], "trapped_electrons": {"of_the_highest_filled_level": "Ga with 3 O has 27% (and gains 0.85 e), In with 5 O has 10% (and gains 0.25 e)", "closest_of_those_metals": "Ga–In at 2.76 Å, against 3.38 in the perfect film"}, "H's_wavenumbers_cm⁻¹": [3532, 1019, 808], "film's_change": {"furthest_move": "O by 1.82 Å", "move_over_0.5_Å": "2 O", "bonds_broken": "1 Ga–O", "bonds_made": "1 Ga–O and 1 Zn–O"}, "atoms_within_3.5_Å_xyz": "H 0.00 0.00 0.00; O -0.68 0.16 0.68; O 1.66 -0.37 -1.18; In -1.71 1.66 -0.53; Ga 2.32 -0.65 0.57; Zn 0.20 0.46 2.54; O -0.67 -2.47 -0.70; O 0.25 2.59 -0.61; O 1.97 0.90 1.59; In -1.69 -1.73 1.16; O 1.38 -2.00 1.40; Zn 0.62 -1.77 -2.21; Ga -2.10 -0.44 -2.27; Zn 2.01 2.47 0.39; O -1.10 -0.94 3.02", "formation_energy_eV": {"r²SCAN": 0.73, "HSE06": 0.52, "DD-PBE0": 0.1, "HISS": 0.36, "HSE06, relaxed": 0.49}, "notes": ["The film doesn't go back once this form is undone, but in r²SCAN stays 1.51 eV over where it began, which could hide a gain of its own."]}], "that_level_with_the_lower_of_H⁻_and_a_hydroxyl_beside_two_trapped_electrons_eV": {"r²SCAN": 0.76, "HSE06": 0.55, "DD-PBE0": 0.11, "HISS": 0.21, "HSE06, relaxed": 0.53}, "methods_agree_on_that_one's_sign": true, "notes": ["The defect was undone at 57 minima of charge +1, and the film gained under 0.05 eV at each."], "run_times": ["rough r²SCAN relaxations of a search, in our DFT code, 171 runs (154 to 155 atoms): 96 to 2,350 s each on 4 vCPUs (AMD EPYC, Intel Xeon).", "r²SCAN single points at the search's sites, with the search for lower states, in our DFT code, 4 runs (155 atoms): 35 to 74 s each on one H200.", "r²SCAN relaxation and single point, in our DFT code, 10 runs (154 to 155 atoms): 11 to 20 s each on one H200.", "single points in HSE06, DD-PBE0, HISS, with the search for lower states, in our DFT code, 21 runs (154 to 155 atoms): 34 to 53 s each on one H200.", "HSE06 relaxation and single point, in our DFT code, 10 runs (154 to 155 atoms): 19 to 31 s each on one H200.", "rough r²SCAN relaxations of a search, in our DFT code (154 atoms): 47 s on 8 vCPUs (AMD EPYC).", "single points in r²SCAN, HSE06, DD-PBE0, HISS, with the search for lower states, in our DFT code (154 atoms): 92 s on one H200.", "single points in HSE06, with the search for lower states, in our DFT code (154 atoms): 34 s on one H200.", "the whole cell's rough r²SCAN force constants, by finite differences, in our DFT code, 18 runs (155 atoms): 99 to 156 s each on one H200.", "r²SCAN saddle search and single point, in our DFT code, 11 runs (155 atoms): 12 to 19 s each on one H200.", "HSE06 saddle search and single point, in our DFT code, 11 runs (155 atoms): 22 to 66 s each on one H200.", "the molecule H₂ in each method, in our DFT code (2 atoms): 46 s on one H200.", "r²SCAN saddle search and single point, in our DFT code, 2 runs (155 atoms): 251 to 367 s each on 8 vCPUs (Intel Xeon).", "single points in HSE06, DD-PBE0, HISS, with the search for lower states, in our DFT code, 5 runs (155 atoms): 38 to 51 s each on one H100.", "HSE06 saddle search and single point, in our DFT code, 2 runs (155 atoms): 28 to 76 s each on one H100.", "the whole cell's rough r²SCAN force constants, by finite differences, in our DFT code, 2 runs (155 atoms): 121 to 157 s each on one H100.", "r²SCAN force constants by finite differences, in our DFT code, 9 runs (155 atoms): 9 to 18 s each on one H200.", "r²SCAN relaxation and single point, in our DFT code, 5 runs (154 to 155 atoms): 130 to 368 s each on 8 vCPUs (AMD EPYC, Intel Xeon).", "HSE06 relaxation and single point, in our DFT code, 3 runs (155 atoms): 28 to 31 s each on one H100.", "r²SCAN force constants by finite differences, in our DFT code, 3 runs (155 atoms): 627 to 1,156 s each on 8 vCPUs (Intel Xeon)."]}